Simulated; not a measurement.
{"formula": "Ca3Cu2Zn3", "space_group": "Cmcm", "property": "electric field gradients and quadrupole couplings", "method": {"name": "r²SCAN", "program": "dft", "known_error": "In our tests on 74 crystals, 83 quadrupole couplings of various elements lay typically 10% from the measured ones, and within 25% four times in five, though small ones can be far off."}, "notes": ["The gradients are for atoms at rest. Vzz is the tensor's principal value of largest size. A coupling is the size of eQVzz/h, for the isotope's tabulated quadrupole moment Q (Stone, IAEA, INDC(NDS)-0833, 2021). A site's number counts its element's sites in the structure's order."], "caution": "Some of these results are doubtful; see the notes after them.", "values": {"sites": {"Ca1": {"Vzz_1e21_V_per_m2": -1.13, "asymmetry": 0.89, "isotope": "43Ca", "quadrupole_coupling_size_MHz": 1.12, "highest_NQR_line_MHz": 0.219}, "Ca2": {"Vzz_1e21_V_per_m2": 0.69, "asymmetry": 0.11, "isotope": "43Ca", "quadrupole_coupling_size_MHz": 0.678, "highest_NQR_line_MHz": 0.145}, "Cu": {"Vzz_1e21_V_per_m2": 1.93, "asymmetry": 0.02, "Vzz_axis": "at 78° to its shortest bond (to Zn)", "isotope": "63Cu", "quadrupole_coupling_size_MHz": 10.2, "highest_NQR_line_MHz": 5.12}, "Zn1": {"Vzz_1e21_V_per_m2": -5.09, "asymmetry": 0.12, "isotope": "67Zn", "quadrupole_coupling_size_MHz": 15.0, "highest_NQR_line_MHz": 4.49}, "Zn2": {"Vzz_1e21_V_per_m2": -2.3, "asymmetry": 0.52, "isotope": "67Zn", "quadrupole_coupling_size_MHz": 6.79, "highest_NQR_line_MHz": 1.94}}}, "structure": {"cell": {"a": 4.422, "b": 10.321, "c": 14.747}, "sites": [["Ca", "4c", 0, 0.1149, 0.25], ["Ca", "8f", 0, 0.4091, 0.1064], ["Cu", "8f", 0, 0.2938, 0.5965], ["Zn", "4c", 0, 0.8124, 0.25], ["Zn", "8f", 0, 0.124, 0.0373]], "relaxed_in": "r²SCAN", "starting_structure": "a calculated one from the Alexandria database"}, "ground_state": {"method": "r²SCAN", "program": "dft", "energy_above_hull_meV_per_atom": 10, "magnetic_order": "none"}, "notes_on_the_results": {"notes": ["At Cu, a coarser mesh of k-points changes the gradient by 10%.", "Among the atoms of Cu, Vzz lies along 2 different directions.", "By Löwdin's projections, Cu's d orbitals hold 9.80 electrons, and dxy + dx²−y² − (dxz + dyz)/2 − dz² is −0.01, with z along the axis of Vzz. These counts move charge from anions to cations, so they compare only between sites with like neighbours, and to about 0.03 electron. A positive imbalance makes Vzz more positive, but uneven p orbitals, which aren't counted, often outweigh it.", "At Ca1, Ca2, Zn1 and Zn2, a coarser mesh of k-points may change the gradient by up to a quarter, or by 0.04 × 10²¹ V/m² where it is small.", "Where the asymmetry is near 1, Vzz's sign and axis say little."]}, "run_times": {"this_property": ["r²SCAN single point with electric field gradients, 2 runs (16 atoms): 17 s (288 k-points) and 32 s (720 k-points) on 16 vCPUs (AMD EPYC).", "r²SCAN single point (16 atoms, 288 k-points): 31 s on 16 vCPUs (Intel Xeon).", "Together these used 21 vCPU-minutes."]}}